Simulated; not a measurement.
{"formula": "Li2TcO3", "space_group": "C2/c", "property": "band gap", "method": {"name": "HSE06, without phonons or spin–orbit coupling", "program": "dft", "known_error": "In our one test on a magnet of a 4d or 5d metal HSE06's gap was about 2 eV wider than the measured one, and in 44 magnetic insulators of 3d metals it missed by 0.7 eV on average."}, "notes": ["Whether the gap is direct is judged in the zone of the magnetic cell, which is twice as large as the crystal's primitive cell and folds its bands.", "Excitations within a partly filled d shell can absorb light far below this gap.", "The remaining notes are on the crystal's structure and ground state.", "r²SCAN can choose the wrong magnetic order, or give one to a crystal that really has none."], "values": {"band_gap_eV": 3.06, "gap_type": "indirect", "least_direct_gap_eV": 3.14}, "structure": {"cell": {"a": 5.153, "b": 8.43, "c": 9.939, "beta": 99.67}, "sites": [["Li", "4c", 0.25, 0.25, 0], ["Li", "4e", 0, 0.584, 0.25], ["Li", "8f", 0.2295, 0.4182, 0.4949], ["Tc", "4e", 0, 0.2323, 0.25], ["Tc", "4e", 0, 0.9335, 0.25], ["O", "8f", 0.1247, 0.0836, 0.1193], ["O", "8f", 0.1369, 0.4107, 0.1373], ["O", "8f", 0.1386, 0.244, 0.6379]], "relaxed_in": "r²SCAN", "starting_structure": "a calculated one from the Materials Project"}, "ground_state": {"method": "r²SCAN", "program": "dft", "energy_above_hull_meV_per_atom": 10, "band_gap_eV": 1.74, "magnetic_order": "antiferromagnetic"}, "notes_on_the_results": {"notes": ["The remaining notes are on the crystal's structure and ground state.", "The crystal lies 10 meV per atom above another structure of this formula, one from our own calculations in space group C2/m."]}, "run_times": {"this_property": ["HSE06 single point with band energies (48 atoms, 16 k-points, bands at 4 k-points, spin-polarised): 82 s on 16 vCPUs (AMD EPYC)."]}}